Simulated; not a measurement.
{"formula": "Li2FeW2O8", "space_group": "P-1", "property": "electric field gradients and quadrupole couplings", "method": {"name": "r²SCAN+U (U = 2.5 eV on Fe and 3 eV on W)", "program": "dft", "known_error": "In our tests on 74 crystals, none a known magnet or with a U, 83 quadrupole couplings lay typically 10% from the measured ones, but small ones can be far off, and in four salts with nearly degenerate d orbitals Fe's Mössbauer splittings were mostly 1.6 to 3 times too large."}, "notes": ["The gradients are for atoms at rest. Vzz is the tensor's principal value of largest size. A coupling is the size of eQVzz/h, for the isotope's tabulated quadrupole moment Q (Stone, IAEA, INDC(NDS)-0833, 2021). A site's number counts its element's sites in the structure's order.", "Spin–orbit coupling is left out, which can move the gradients at and beside W. In our tests it moved some heavy elements' by next to nothing, and Bi's in Bi₂Se₃ by over half.", "We haven't compared a gradient at W with measurement, so the known error doesn't cover it.", "The gradients are those of the magnetic state, whose order, uneven filling of the orbitals or slight distortion can give a site a gradient or an asymmetry that the structure's symmetry forbids. Where it makes a site's atoms differ, the largest is given. An NQR line leaves out the hyperfine field of that order, which would split it.", "The remaining notes are on the crystal's structure and ground state.", "In our tests on oxides, the gap in r²SCAN with a U missed measured ones by 0.5 eV on average, and was about as often too wide as too narrow.", "r²SCAN+U can choose the wrong magnetic order, or give one to a crystal that really has none."], "caution": "The crystal's structure or ground state is in some doubt; see the notes after the results.", "values": {"sites": {"Li": {"Vzz_1e21_V_per_m2": 0.047, "asymmetry": 0.7, "Vzz_axis": "at 85° to its shortest bond (to O)", "isotope": "7Li", "quadrupole_coupling_size_MHz": 0.046, "highest_NQR_line_MHz": 0.025}, "Fe": {"Vzz_1e21_V_per_m2": 16.1, "asymmetry": 0.21}, "W": {"Vzz_1e21_V_per_m2": 23.7, "asymmetry": 0.52}, "O1": {"Vzz_1e21_V_per_m2": -2.01, "asymmetry": 0.54, "isotope": "17O", "quadrupole_coupling_size_MHz": 1.24, "highest_NQR_line_MHz": 0.355}, "O2": {"Vzz_1e21_V_per_m2": 3.19, "asymmetry": 0.45, "isotope": "17O", "quadrupole_coupling_size_MHz": 1.98, "highest_NQR_line_MHz": 0.572}, "O3": {"Vzz_1e21_V_per_m2": 1.89, "asymmetry": 0.67, "isotope": "17O", "quadrupole_coupling_size_MHz": 1.17, "highest_NQR_line_MHz": 0.327}, "O4": {"Vzz_1e21_V_per_m2": -3.93, "asymmetry": 0.32, "isotope": "17O", "quadrupole_coupling_size_MHz": 2.43, "highest_NQR_line_MHz": 0.716}}}, "structure": {"cell": {"a": 4.928, "b": 5.664, "c": 5.922, "alpha": 69.49, "beta": 88.11, "gamma": 64.43}, "sites": [["Li", "2i", 0.4558, 0.0716, 0.2551], ["Fe", "1a", 0, 0, 0], ["W", "2i", 0.2298, 0.5344, 0.6641], ["O", "2i", 0.1761, 0.2793, 0.4556], ["O", "2i", 0.2262, 0.2413, 0.9213], ["O", "2i", 0.2666, 0.7477, 0.8058], ["O", "2i", 0.3343, 0.7217, 0.3376]], "relaxed_in": "r²SCAN+U (U = 2.5 eV on Fe and 3 eV on W)", "starting_structure": "a calculated one from the Materials Project"}, "ground_state": {"method": "r²SCAN+U", "program": "dft", "energy_above_hull_meV_per_atom": 0, "magnetic_order": "antiferromagnetic"}, "notes_on_the_results": {"notes": ["The remaining notes are on the crystal's structure and ground state.", "The electrons with a U may settle in several states, and this is the lowest that a search found in this cell."]}, "run_times": {"this_property": ["r²SCAN+U single point with electric field gradients (26 atoms, 168 k-points, spin-polarised): 2.4 min on 16 vCPUs (Intel Xeon)."]}}